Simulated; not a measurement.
{"formula": "ScCoPdGa", "space_group": "F-43m", "property": "magnetic moments under pressure", "method": {"name": "r²SCAN, from cells of slightly less and more volume with the shape and atoms relaxed, at 0 K", "program": "dft", "known_error": "In our tests of r²SCAN on three strongly magnetic metals, the net moment's fall with pressure was within 12% of the measured one in two of them, but three times too small in YFe₂, and in 29 crystals whose d ln m/d ln V was 1 or more, another meta-GGA found no magnetic order in half, and typically differed by a factor of two in the rest."}, "notes": ["The remaining notes are on the crystal's structure and ground state.", "r²SCAN puts the magnetic metals Cr, Fe and Co too low in energy beside many of their compounds, so one that has been made can seem unstable, most of all where that element is among its competing phases.", "r²SCAN can give a metal moments that are too large, or that the real one lacks, and can choose the wrong order."], "values": {"log_moment_slope_with_log_volume": 0.92, "hydrostatic_bulk_modulus_GPa": 133}, "structure": {"cell": {"a": 6.195}, "sites": [["Sc", "4a", 0, 0, 0], ["Co", "4c", 0.25, 0.25, 0.25], ["Pd", "4d", 0.75, 0.75, 0.75], ["Ga", "4b", 0.5, 0.5, 0.5]], "relaxed_in": "r²SCAN", "starting_structure": "a calculated one from the Open Quantum Materials Database"}, "ground_state": {"method": "r²SCAN", "program": "dft", "energy_above_hull_meV_per_atom": 44, "magnetic_order": "antiferromagnetic"}, "notes_on_the_results": {"notes": ["With 2% less and more volume (steps of 0.02 in ln V), and the shape and atoms relaxed, in the same magnetic order, the pressure changes by +2.78 and −2.54 GPa, which is a bulk modulus of 133 GPa.", "The integral of the spin density's size, which is 0.49 μB per atom, changes by −1.88% when squeezed and by +1.79% when stretched, so d ln m/d ln V is 0.92."]}, "run_times": {"this_property": ["r²SCAN relaxation in a fixed cell, 5 runs (8 atoms, 720 k-points, spin-polarised, 1 step): 13 to 17 s each on 16 vCPUs, summing to 73 s."]}}